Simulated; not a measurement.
{"material": "amorphous SiO₂/largely crystalline HfO₂ with an oxide layer of 75% Lu and 25% Ho", "family": "dipole layers between amorphous silica and largely crystalline hafnia", "design": {"dopant": "Ho", "codopant": "Lu", "share": 75}, "added_cations_1e14_per_cm2": {"Ho": 1.81, "Lu": 5.44}, "method": "Learned potentials made this structure. NEP89 quenched the two films, and PET-MAD relaxed them, and then, with every mass set to 25 u, melted the middle of the stack at 5000 K, held it at 3200 K for 4.5 ps, cooled it to 1400 K in 9 ps and then to 100 K, and relaxed it. r²SCAN in our DFT code at 500 eV (PAW, Γ point, dipole correction) then relaxed it for up to 12 steps, towards 0.12 eV/Å. Atoms tagged 0 stayed where the potentials put them, and those tagged 2 moved as one body. The undoped stacks' and crystalline oxides' values were calculated beforehand in our DFT code, with the same PAW files. A threshold shift is the vacuum step of a blank, which is the same stack with a layer of HfO₂, less this stack's. The learned potential is poor for open 4f shells, so it melted Y in place of Ho, and only the DFT relaxation tells the two apart. There Ho is trivalent, with its 4f electrons held in the core, so their levels are left out of the gap.", "check_against_measurements": "This method missed its check: for six elements, differences between mean shifts were 0.32 V off, where 0.25 was allowed and predicting no change gives 0.44. That supports a large change's direction, and not its size. The other quantities are unchecked. No measured shift was compared for Ho. No measured shift was compared for Lu.", "limits": "There is no silicon channel, gate metal or fixed charge, and the layer was put at the interface by hand. The potentials have no explicit long-range electrostatics. PET-MAD's energies favour large dipoles more than r²SCAN's do, so it probably exaggerates differences between layers. The slab's free faces can set its gap. The melt's height is fixed by an assumed volume for each oxide, which the added thickness mostly repeats.", "note": "This is one small glass. Its step scatters from glass to glass by 0.6 to 1.2 V, depending on the layer, so only the mean of many is a prediction. A state's shares are as our DFT code divides it among the atoms, and another division would give other shares.", "caution": "Some of these results are doubtful; see the notes after them.", "zero_of_the_shifts": "The blank only adds HfO₂ to HfO₂, which should shift nothing, yet its vacuum step lies 0.26 ± 0.05 V from that of the stack with no layer, for an unknown cause. So the zero of these shifts is unsure by about that much, and those from the blank were mostly more negative than the measured ones. This layer's mean shift is negative from the blank and positive from the stack with no layer, so the calculation doesn't show which way it moves a threshold.", "threshold_shift_of_all_cells_V": {"mean": -0.136, "standard_error": 0.077, "cells": 128, "mean_from_the_stack_with_no_layer": 0.129}, "r2SCAN": {"vacuum_step_hafnia_less_silica_eV": -1.156, "slab_gap_eV": 4.36, "highest_filled_state_shares": {"O": 0.92, "Si": 0.0, "Hf": 0.04, "Ho": 0.0, "Lu": 0.04}, "lowest_empty_state_shares": {"O": 0.39, "Si": 0.0, "Hf": 0.61, "Ho": 0.0, "Lu": 0.0}, "threshold_shift_V": -0.403, "largest_force_left_eV_per_angstrom": 0.12, "dopants": {"Ho": {"effective_coordination_number": 4.63, "oxygen_bond_angstrom": 2.25, "share_of_its_oxygens_on_Si": 0.45, "share_of_its_oxygens_on_Hf": 0.45}, "Lu": {"effective_coordination_number": 5.58, "oxygen_bond_angstrom": 2.24, "share_of_its_oxygens_on_Si": 0.35, "share_of_its_oxygens_on_Hf": 0.61}}, "Si_O_Si_bridges": 42, "oxygens_on_one_Si": 12, "O_O_bonds": 0}, "structure_from_the_learned_potentials": {"cell_angstrom": [10.5, 10.5, 29.0], "elements": "O O Si O O O O Si Si O O Si O O O Si O O Si Si Si O O Si O O O Si O O Si Si O O O O O Si Si O O O Si Si O O Si O O Si O O O O O O O O O Si O Si Si O O O O Si Si O O Si O Hf O Hf O Hf Hf O O Hf Hf O O O O Hf O O O O O O O Hf O Hf O Hf O Hf O O Hf O O Hf O O O Hf O Hf O O O O O Hf O O O Hf O O O O Hf Hf O Hf Hf Hf O O O Hf O O O O O Hf O Ho Lu Lu O O O O Lu O Lu O O O Ho O O Lu O Lu", "tags": "01110100010100111001001000001100110001001010111011101010000110101111011111221112112122221122211211111212211122222222111112111212122112122221122211111111111111111111", "positions_angstrom": [[2.293, 9.936, 7.346], [8.004, 0.694, 9.999], [5.19, 9.107, 11.263], [2.94, 5.965, 10.644], [10.026, 10.475, 7.551], [8.837, 5.171, 11.575], [7.614, 9.796, 6.242], [3.198, 8.731, 6.752], [0.568, 2.601, 8.819], [4.025, 3.444, 13.759], [9.346, 1.275, 5.454], [1.852, 0.891, 13.05], [1.461, 1.271, 8.827], [9.196, 4.045, 5.586], [6.744, 4.314, 13.24], [6.6, 6.657, 9.819], [5.769, 8.934, 12.772], [6.15, 9.936, 8.398], [1.002, 10.329, 8.245], [7.35, 4.512, 11.748], [3.392, 6.002, 7.628], [3.493, 7.612, 7.904], [3.956, 7.511, 16.124], [0.441, 7.893, 5.951], [5.853, 1.203, 6.436], [0.282, 7.858, 7.593], [1.754, 5.787, 7.694], [6.083, 5.442, 6.893], [8.157, 7.057, 9.844], [5.628, 0.166, 10.864], [0.398, 6.431, 8.403], [9.341, 2.633, 6.375], [6.333, 5.434, 10.868], [3.58, 3.531, 11.126], [2.081, 8.043, 5.679], [0.166, 2.857, 7.277], [4.703, 9.292, 6.27], [2.951, 4.472, 9.931], [6.062, 10.117, 6.781], [10.09, 9.16, 5.37], [2.168, 5.075, 12.85], [6.029, 2.026, 8.897], [6.787, 2.901, 18.583], [9.2, 10.286, 6.146], [1.179, 9.316, 9.575], [1.551, 3.769, 9.472], [1.955, 9.152, 10.994], [9.614, 5.577, 7.808], [9.236, 7.696, 12.146], [2.88, 3.618, 12.61], [9.753, 2.596, 9.746], [6.267, 6.156, 8.336], [8.338, 2.296, 18.888], [4.55, 5.86, 6.426], [1.515, 10.476, 11.794], [10.116, 6.56, 5.439], [7.469, 5.895, 6.12], [5.995, 3.833, 6.897], [8.076, 2.392, 7.354], [6.464, 0.581, 9.529], [3.588, 9.122, 11.008], [9.087, 5.544, 6.231], [8.699, 1.953, 10.791], [3.85, 4.76, 8.597], [1.63, 7.796, 11.87], [10.064, 7.857, 16.547], [5.75, 7.942, 10.299], [2.632, 6.536, 12.165], [6.465, 2.39, 7.379], [7.406, 2.963, 11.17], [0.15, 6.492, 10.002], [9.284, 6.65, 10.949], [9.844, 4.423, 19.979], [7.881, 0.414, 19.57], [4.577, 0.308, 21.62], [8.069, 1.569, 23.199], [0.882, 9.551, 18.009], [1.096, 5.597, 19.463], [9.791, 2.981, 17.506], [6.315, 2.72, 23.628], [6.659, 4.228, 19.536], [5.933, 7.453, 17.038], [9.815, 4.155, 22.097], [0.88, 4.419, 17.693], [4.576, 5.557, 21.615], [9.822, 0.279, 23.574], [1.066, 0.313, 21.616], [4.571, 6.817, 23.197], [9.715, 9.873, 19.934], [7.604, 7.231, 18.308], [9.825, 7.97, 23.626], [8.072, 8.285, 21.813], [4.574, 8.284, 21.808], [1.513, 5.936, 15.36], [8.791, 9.977, 14.724], [4.57, 1.57, 23.2], [4.094, 0.154, 17.448], [2.381, 2.958, 18.221], [5.779, 5.678, 16.121], [4.564, 10.474, 19.394], [8.76, 4.869, 17.547], [1.067, 1.57, 23.198], [4.745, 8.423, 18.396], [1.066, 3.037, 21.807], [1.068, 6.82, 23.193], [2.81, 9.477, 19.89], [3.699, 3.088, 16.728], [10.228, 5.818, 16.017], [6.326, 0.279, 23.571], [4.569, 3.031, 21.805], [2.818, 5.528, 23.559], [9.822, 9.407, 22.1], [8.065, 5.563, 21.616], [2.818, 4.15, 22.094], [8.066, 3.036, 21.809], [1.06, 5.56, 21.613], [9.703, 3.814, 15.465], [0.483, 2.057, 18.91], [2.976, 1.461, 19.447], [9.427, 8.429, 18.307], [6.016, 1.58, 19.189], [2.819, 7.967, 23.625], [9.406, 1.356, 16.391], [3.436, 1.197, 15.884], [2.01, 6.956, 18.366], [6.32, 5.528, 23.572], [9.903, 6.933, 19.524], [6.319, 7.969, 23.63], [2.873, 8.538, 17.567], [6.325, 9.403, 22.102], [8.077, 0.312, 21.618], [1.216, 0.336, 19.548], [8.278, 5.584, 19.407], [6.318, 4.154, 22.099], [6.369, 9.69, 20.034], [9.817, 2.721, 23.626], [2.819, 0.278, 23.567], [8.071, 6.817, 23.201], [2.818, 2.719, 23.624], [2.579, 4.272, 19.822], [8.068, 9.934, 17.835], [1.071, 8.287, 21.803], [9.816, 5.529, 23.569], [2.822, 9.403, 22.1], [1.728, 2.493, 12.701], [3.573, 5.505, 15.138], [0.312, 10.169, 15.948], [5.749, 2.114, 13.329], [9.344, 1.593, 12.178], [3.689, 7.023, 13.318], [3.329, 0.623, 13.666], [1.612, 1.6, 16.689], [7.398, 4.419, 15.403], [0.746, 0.695, 14.181], [9.546, 2.011, 14.188], [6.78, 2.947, 16.989], [2.506, 9.614, 15.743], [7.449, 2.17, 14.503], [8.028, 8.17, 13.868], [6.364, 8.695, 15.562], [8.586, 6.262, 14.904], [4.338, 8.982, 14.443], [5.334, 0.741, 15.002], [7.311, 0.463, 15.938]]}, "structure_after_r2SCAN": {"cell_angstrom": [10.5, 10.5, 29.0], "elements": "O O Si O O O O Si Si O O Si O O O Si O O Si Si Si O O Si O O O Si O O Si Si O O O O O Si Si O O O Si Si O O Si O O Si O O O O O O O O O Si O Si Si O O O O Si Si O O Si O Hf O Hf O Hf Hf O O Hf Hf O O O O Hf O O O O O O O Hf O Hf O Hf O Hf O O Hf O O Hf O O O Hf O Hf O O O O O Hf O O O Hf O O O O Hf Hf O Hf Hf Hf O O O Hf O O O O O Hf O Ho Lu Lu O O O O Lu O Lu O O O Ho O O Lu O Lu", "tags": "01110100010100111001001000001100110001001010111011101010000110101111011111221112112122221122211211111212211122222222111112111212122112122221122211111111111111111111", "positions_angstrom": [[2.293, 9.936, 7.346], [7.995, 0.671, 9.962], [5.163, 9.087, 11.217], [2.929, 5.952, 10.596], [10.026, 10.475, 7.551], [8.808, 5.133, 11.538], [7.614, 9.796, 6.242], [3.198, 8.731, 6.752], [0.568, 2.601, 8.819], [3.956, 3.372, 13.682], [9.346, 1.275, 5.454], [1.769, 0.852, 12.934], [1.461, 1.271, 8.827], [9.196, 4.045, 5.586], [6.663, 4.251, 13.154], [6.596, 6.662, 9.809], [5.731, 8.857, 12.712], [6.15, 9.936, 8.398], [1.002, 10.329, 8.245], [7.317, 4.477, 11.696], [3.392, 6.002, 7.628], [3.493, 7.612, 7.904], [3.838, 7.376, 16.002], [0.441, 7.893, 5.951], [5.853, 1.203, 6.436], [0.282, 7.858, 7.593], [1.754, 5.787, 7.694], [6.083, 5.442, 6.893], [8.148, 7.066, 9.85], [5.612, 0.162, 10.858], [0.398, 6.431, 8.403], [9.341, 2.633, 6.375], [6.314, 5.434, 10.841], [3.577, 3.491, 11.066], [2.081, 8.043, 5.679], [0.166, 2.857, 7.277], [4.703, 9.292, 6.27], [2.941, 4.457, 9.903], [6.062, 10.117, 6.781], [10.09, 9.16, 5.37], [2.117, 5.013, 12.752], [6.029, 2.026, 8.897], [6.659, 2.762, 18.422], [9.2, 10.286, 6.146], [1.176, 9.266, 9.523], [1.534, 3.774, 9.458], [1.928, 9.111, 10.949], [9.614, 5.577, 7.808], [9.239, 7.646, 12.15], [2.832, 3.561, 12.526], [9.731, 2.612, 9.699], [6.267, 6.156, 8.336], [8.205, 2.169, 18.726], [4.55, 5.86, 6.426], [1.426, 10.438, 11.687], [10.116, 6.56, 5.439], [7.469, 5.895, 6.12], [5.995, 3.833, 6.897], [8.076, 2.392, 7.354], [6.453, 0.577, 9.519], [3.562, 9.118, 10.976], [9.087, 5.544, 6.231], [8.69, 1.94, 10.728], [3.85, 4.76, 8.597], [1.623, 7.765, 11.843], [9.97, 7.742, 16.374], [5.722, 7.948, 10.231], [2.6, 6.483, 12.118], [6.465, 2.39, 7.379], [7.402, 2.943, 11.093], [0.139, 6.471, 9.998], [9.271, 6.618, 10.943], [9.708, 4.289, 19.777], [7.754, 0.275, 19.384], [4.447, 0.162, 21.42], [7.939, 1.424, 22.999], [0.757, 9.428, 17.831], [0.961, 5.465, 19.288], [9.669, 2.867, 17.38], [6.185, 2.575, 23.428], [6.521, 4.097, 19.36], [5.797, 7.34, 16.917], [9.685, 4.009, 21.897], [0.751, 4.31, 17.531], [4.446, 5.412, 21.415], [9.692, 0.133, 23.374], [0.936, 0.167, 21.416], [4.441, 6.671, 22.997], [9.59, 9.731, 19.745], [7.476, 7.118, 18.146], [9.694, 7.824, 23.426], [7.942, 8.14, 21.613], [4.444, 8.138, 21.608], [1.445, 5.775, 15.231], [8.71, 9.822, 14.616], [4.44, 1.424, 23.0], [4.02, 0.056, 17.27], [2.266, 2.848, 18.053], [5.665, 5.56, 16.008], [4.446, 10.348, 19.213], [8.617, 4.747, 17.383], [0.936, 1.424, 22.998], [4.606, 8.307, 18.253], [0.936, 2.891, 21.607], [0.938, 6.675, 22.993], [2.674, 9.355, 19.689], [3.56, 3.023, 16.539], [10.155, 5.7, 15.871], [6.196, 0.133, 23.371], [4.439, 2.886, 21.605], [2.688, 5.382, 23.359], [9.692, 9.261, 21.9], [7.935, 5.417, 21.416], [2.687, 4.005, 21.894], [7.936, 2.89, 21.609], [0.93, 5.415, 21.413], [9.612, 3.73, 15.331], [0.367, 1.96, 18.763], [2.853, 1.336, 19.258], [9.306, 8.301, 18.126], [5.895, 1.447, 19.036], [2.689, 7.822, 23.425], [9.312, 1.254, 16.243], [3.338, 1.105, 15.733], [1.868, 6.828, 18.188], [6.19, 5.382, 23.372], [9.773, 6.8, 19.339], [6.189, 7.823, 23.43], [2.736, 8.415, 17.425], [6.195, 9.257, 21.902], [7.947, 0.166, 21.418], [1.09, 0.223, 19.354], [8.143, 5.468, 19.228], [6.188, 4.008, 21.899], [6.253, 9.554, 19.84], [9.687, 2.576, 23.426], [2.689, 0.132, 23.367], [7.941, 6.672, 23.001], [2.688, 2.573, 23.424], [2.459, 4.158, 19.65], [7.965, 9.813, 17.651], [0.941, 8.141, 21.603], [9.686, 5.383, 23.369], [2.692, 9.257, 21.9], [1.67, 2.449, 12.577], [3.513, 5.369, 15.054], [0.2, 10.033, 15.779], [5.664, 2.01, 13.197], [9.375, 1.543, 12.076], [3.67, 6.921, 13.262], [3.243, 0.551, 13.53], [1.528, 1.463, 16.574], [7.296, 4.32, 15.293], [0.68, 0.654, 14.077], [9.478, 1.972, 14.085], [6.647, 2.798, 16.826], [2.411, 9.502, 15.589], [7.373, 2.056, 14.341], [7.932, 8.04, 13.795], [6.253, 8.584, 15.458], [8.475, 6.148, 14.785], [4.254, 8.868, 14.358], [5.243, 0.639, 14.855], [7.223, 0.34, 15.783]]}, "notes_on_the_results": {"known_limit": "Where our DFT code holds a lanthanide's 4f shell in the core, it uses pslibrary's PAW files with an added f projector. That projector was set by agreement with VASP, so a repeat in VASP isn't wholly independent. "}, "run_times": ["melt and quench of 2 cells with the learned potential PET-MAD, 64 runs (164 atoms): 2,231 to 6,120 s each on 4 vCPUs (AMD EPYC, Intel Xeon).", "r²SCAN relaxation in our DFT code, 128 runs (164 atoms): 119 to 1,340 s each on 16 vCPUs (AMD EPYC, Intel Xeon).", "HSE06 single point in our DFT code, 4 runs (164 atoms): 562 to 1,025 s each on 16 vCPUs (AMD EPYC, Intel Xeon)."]}